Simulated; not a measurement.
{"material": "amorphous Sc₂Zr₂O₇ on GaN", "family": "amorphous insulators on GaN and silicon carbide", "design": {"channel": "GaN", "host": "Sc", "guest": "Zr", "share": 0.5, "nitrogen": 0}, "what": "one cell of amorphous Sc₂Zr₂O₇", "formula": "Sc18Zr18O63", "method": "Quenched from the melt with the learned potential PET-MAD, which also gave the vibrations, and relaxed with its cell in r²SCAN (our DFT code). The gap with vibrations is from one snapshot, so its difference from the gap at rest is noisy. A gap is at Γ. It passes over one filled level for every 20 anions, and up to as many empty ones that are spread over fewer than ten atoms. The optical permittivity is from r²SCAN in VASP.", "check_against_measurements": {"summary": "Barriers for holes were compared with 18 photoemission values from three groups, mostly of simple oxides on GaN. A change of insulator within one group's values was 0.63 eV off, against 1.03 eV for predicting no change, but among the metal oxides alone it was hardly better than predicting no change. Barriers for electrons failed the same check (1.6 eV off, no better than no change), and oxynitrides, the interface's own dipole and the other properties are unchecked.", "properties": {"barrier for holes": {"bar": "missed, with an error in a change of 0.63 eV, where 0.5 was allowed and predicting no change gives 1.03", "least_change_taken_as_resolved": "0.65 eV"}}, "failed": {"barrier for electrons": "an error in a change of 1.63 eV, against a bar of 0.50 and 1.60 for predicting no change"}}, "known_limit": "Against 12 measured cases on GaN and SiC, ten of this method's conduction edges were within about 0.8 eV, as often high as low. MgO's was about 3 eV too low, and that of an oxide of Al and Ti 1.5 eV too high. So a change in the barrier for electrons between insulators was no better than predicting none.", "caveats": ["By our own rule, a cell is partly crystallised if its cations' strongest Bragg peak is over half a perfect crystal's. Glassy ones have 0.15 to 0.4 of it, and some lie between.", "The hybrid's gaps of these glasses can miss those of real films by about 2 eV either way. Silica's is 9.9 eV against a measured 8.9 (Afanas'ev and Stesmans, 2000), and MgO's barriers on GaN are 2.3 eV for holes and 0.1 for electrons, against a measured 1.2 and 2.8 (Supardan and colleagues, 2019)."], "quench_ps": 13.8, "partly_crystallised": false, "density_g_cm3": 4.335, "optical_permittivity_zz": 4.224, "gap_ev": {"r2scan": 4.306, "hse06": 5.425, "dielectric_dependent_pbe0": 6.062, "dielectric_dependent_pbe0_with_vibrations": 5.786}, "cations": {"Sc": {"anions_around": 6.167, "median_bond_angstrom": 2.109}, "Zr": {"anions_around": 6.167, "median_bond_angstrom": 2.114}}, "largest_force_left_ev_angstrom": 0.028, "structure_from_learned_potential": {"lattice_angstrom": [[10.971, 0.0, 0.0], [0.0, 10.971, 0.0], [0.0, 0.0, 10.971]], "sites_fractional": [["Sc", 0.6383, 0.1144, 0.6237], ["O", 0.9799, 0.3368, 0.3837], ["O", 0.4504, 0.1484, 0.0629], ["Zr", 0.7543, 0.6117, 0.9757], ["Sc", 0.0714, 0.1404, 0.9607], ["Zr", 0.1993, 0.3986, 0.7501], ["Zr", 0.8672, 0.9458, 0.5072], ["Sc", 0.7241, 0.4578, 0.6477], ["O", 0.499, 0.3453, 0.9517], ["O", 0.3121, 0.2453, 0.8109], ["O", 0.8914, 0.9852, 0.8631], ["Zr", 0.2928, 0.0909, 0.6936], ["O", 0.0885, 0.7507, 0.6932], ["O", 0.6611, 0.948, 0.521], ["O", 0.0177, 0.763, 0.1243], ["Zr", 0.5952, 0.25, 0.0963], ["Zr", 0.3605, 0.2568, 0.4407], ["O", 0.4828, 0.6677, 0.1783], ["Sc", 0.4567, 0.6465, 0.806], ["Zr", 0.8964, 0.4265, 0.239], ["O", 0.8281, 0.112, 0.6466], ["O", 0.5418, 0.1812, 0.4767], ["O", 0.8822, 0.7294, 0.8902], ["O", 0.7058, 0.819, 0.9885], ["Zr", 0.0471, 0.928, 0.7503], ["Sc", 0.8191, 0.1026, 0.21], ["O", 0.5928, 0.7733, 0.7293], ["O", 0.5442, 0.4803, 0.6772], ["Zr", 0.7876, 0.1564, 0.8416], ["Sc", 0.93, 0.2226, 0.5266], ["Sc", 0.4491, 0.5345, 0.0448], ["O", 0.5826, 0.5858, 0.927], ["O", 0.8109, 0.5175, 0.8023], ["O", 0.0951, 0.8843, 0.9363], ["Sc", 0.3169, 0.2714, 0.9952], ["Sc", 0.8225, 0.6448, 0.4353], ["O", 0.4497, 0.6402, 0.4138], ["Sc", 0.9864, 0.4152, 0.9477], ["O", 0.1273, 0.0899, 0.7926], ["O", 0.4955, 0.9149, 0.2186], ["Sc", 0.2021, 0.7667, 0.0374], ["O", 0.2565, 0.1404, 0.5296], ["O", 0.2143, 0.1399, 0.0697], ["O", 0.2053, 0.779, 0.4111], ["O", 0.8592, 0.8251, 0.6688], ["Zr", 0.947, 0.6356, 0.7346], ["Zr", 0.1918, 0.4719, 0.2234], ["O", 0.9619, 0.0581, 0.0937], ["O", 0.2111, 0.5579, 0.5849], ["O", 0.3516, 0.4852, 0.8114], ["O", 0.5101, 0.4084, 0.4107], ["O", 0.405, 0.6917, 0.6321], ["Zr", 0.5636, 0.771, 0.5342], ["O", 0.3178, 0.4184, 0.1095], ["O", 0.6594, 0.0227, 0.7913], ["Zr", 0.7312, 0.8618, 0.8039], ["Sc", 0.404, 0.5155, 0.5489], ["O", 0.0239, 0.9943, 0.5773], ["O", 0.2224, 0.6471, 0.2026], ["O", 0.7926, 0.9196, 0.187], ["O", 0.6261, 0.1408, 0.2573], ["O", 0.0525, 0.4038, 0.1316], ["O", 0.7649, 0.3154, 0.5286], ["O", 0.2424, 0.3982, 0.3836], ["O", 0.6601, 0.7453, 0.3571], ["O", 0.4715, 0.1369, 0.7009], ["Zr", 0.2389, 0.7568, 0.5855], ["O", 0.3493, 0.6864, 0.9521], ["Sc", 0.067, 0.7411, 0.2971], ["Sc", 0.6627, 0.2968, 0.38], ["O", 0.0671, 0.525, 0.8185], ["Sc", 0.3393, 0.0401, 0.1571], ["O", 0.2612, 0.8754, 0.1656], ["Sc", 0.074, 0.4601, 0.4914], ["O", 0.6696, 0.2773, 0.7528], ["O", 0.9201, 0.5539, 0.5704], ["O", 0.0155, 0.5673, 0.3297], ["Zr", 0.5808, 0.5604, 0.3006], ["O", 0.7169, 0.6437, 0.1548], ["O", 0.7847, 0.2875, 0.2217], ["Zr", 0.9212, 0.8881, 0.0348], ["O", 0.8646, 0.0938, 0.3934], ["O", 0.7244, 0.1543, 0.0159], ["O", 0.2544, 0.9109, 0.6908], ["O", 0.1456, 0.3272, 0.921], ["O", 0.8479, 0.4754, 0.0539], ["O", 0.6867, 0.6225, 0.5527], ["O", 0.7545, 0.4945, 0.3464], ["Sc", 0.524, 0.0235, 0.3722], ["O", 0.5664, 0.426, 0.17], ["O", 0.9297, 0.2518, 0.8987], ["Sc", 0.3648, 0.776, 0.2936], ["O", 0.3513, 0.3487, 0.6101], ["O", 0.3723, 0.1216, 0.3141], ["Zr", 0.4828, 0.3244, 0.7661], ["O", 0.0678, 0.3327, 0.622], ["O", 0.9229, 0.7999, 0.4052], ["Zr", 0.6452, 0.8133, 0.1716], ["O", 0.4326, 0.8766, 0.452]]}, "structure_after_r2scan": {"lattice_angstrom": [[11.043, 0.15, -0.044], [0.15, 10.922, 0.018], [-0.044, 0.018, 10.988]], "sites_fractional": [["Sc", 0.6378, 0.1143, 0.6247], ["O", 0.9828, 0.3334, 0.3848], ["O", 0.4513, 0.1467, 0.0636], ["Zr", 0.7461, 0.6092, 0.9736], ["Sc", 0.0739, 0.1482, 0.9641], ["Zr", 0.1983, 0.4055, 0.749], ["Zr", 0.8637, 0.9443, 0.5124], ["Sc", 0.7204, 0.456, 0.648], ["O", 0.4953, 0.3426, 0.952], ["O", 0.3119, 0.2483, 0.8086], ["O", 0.8934, 0.9835, 0.8616], ["Zr", 0.2951, 0.0911, 0.6958], ["O", 0.0842, 0.7523, 0.6983], ["O", 0.6614, 0.9486, 0.5214], ["O", 0.0261, 0.7637, 0.1284], ["Zr", 0.5939, 0.2478, 0.0953], ["Zr", 0.3638, 0.2566, 0.4434], ["O", 0.4823, 0.6682, 0.1794], ["Sc", 0.4564, 0.646, 0.8065], ["Zr", 0.898, 0.4235, 0.2364], ["O", 0.8256, 0.1113, 0.6461], ["O", 0.5469, 0.1822, 0.4745], ["O", 0.8718, 0.7348, 0.8994], ["O", 0.6663, 0.8048, 0.9778], ["Zr", 0.0549, 0.9327, 0.7547], ["Sc", 0.8212, 0.0984, 0.2083], ["O", 0.5895, 0.7734, 0.7264], ["O", 0.5418, 0.4823, 0.6786], ["Zr", 0.79, 0.1565, 0.8405], ["Sc", 0.9321, 0.2203, 0.5248], ["Sc", 0.4474, 0.5335, 0.0476], ["O", 0.5782, 0.5722, 0.9257], ["O", 0.8075, 0.5243, 0.7993], ["O", 0.1006, 0.8804, 0.938], ["Sc", 0.3171, 0.2726, 0.9941], ["Sc", 0.8209, 0.6455, 0.4337], ["O", 0.4531, 0.6435, 0.4147], ["Sc", 0.9859, 0.4187, 0.9448], ["O", 0.1325, 0.0918, 0.7984], ["O", 0.496, 0.9164, 0.2184], ["Sc", 0.2076, 0.7639, 0.0447], ["O", 0.2593, 0.1427, 0.5326], ["O", 0.217, 0.1426, 0.0705], ["O", 0.2067, 0.779, 0.4145], ["O", 0.8482, 0.816, 0.6679], ["Zr", 0.9384, 0.6429, 0.7328], ["Zr", 0.1908, 0.4713, 0.2236], ["O", 0.9671, 0.0596, 0.0943], ["O", 0.2093, 0.556, 0.5867], ["O", 0.3503, 0.4872, 0.8097], ["O", 0.5147, 0.4112, 0.4117], ["O", 0.4017, 0.6921, 0.6313], ["Zr", 0.5623, 0.7708, 0.5336], ["O", 0.3165, 0.4192, 0.1089], ["O", 0.6601, 0.0253, 0.7947], ["Zr", 0.7234, 0.8594, 0.8078], ["Sc", 0.4066, 0.5167, 0.5467], ["O", 0.02, 0.9927, 0.5823], ["O", 0.2254, 0.6466, 0.207], ["O", 0.7916, 0.9165, 0.1657], ["O", 0.6309, 0.1386, 0.2551], ["O", 0.0534, 0.4041, 0.1302], ["O", 0.7685, 0.3182, 0.5263], ["O", 0.2443, 0.3978, 0.3838], ["O", 0.661, 0.7466, 0.3561], ["O", 0.4715, 0.1361, 0.6992], ["Zr", 0.232, 0.7531, 0.5899], ["O", 0.3509, 0.6825, 0.9556], ["Sc", 0.0677, 0.7399, 0.3026], ["Sc", 0.6656, 0.2962, 0.3777], ["O", 0.0628, 0.5289, 0.817], ["Sc", 0.3428, 0.0415, 0.1592], ["O", 0.2655, 0.877, 0.1672], ["Sc", 0.0733, 0.4586, 0.4912], ["O", 0.6682, 0.2779, 0.7507], ["O", 0.9233, 0.5581, 0.57], ["O", 0.0174, 0.5649, 0.328], ["Zr", 0.5833, 0.5621, 0.3012], ["O", 0.7143, 0.642, 0.1529], ["O", 0.7904, 0.284, 0.2227], ["Zr", 0.9341, 0.8895, 0.0328], ["O", 0.8634, 0.0896, 0.3936], ["O", 0.7264, 0.1571, 0.0137], ["O", 0.2517, 0.9102, 0.6921], ["O", 0.1451, 0.3293, 0.9202], ["O", 0.8469, 0.4744, 0.0524], ["O", 0.6842, 0.6176, 0.5488], ["O", 0.7592, 0.4961, 0.3429], ["Sc", 0.5304, 0.0237, 0.3708], ["O", 0.5686, 0.4227, 0.1731], ["O", 0.928, 0.2547, 0.8975], ["Sc", 0.367, 0.7788, 0.297], ["O", 0.3561, 0.3512, 0.609], ["O", 0.3763, 0.1244, 0.3153], ["Zr", 0.481, 0.326, 0.7662], ["O", 0.0691, 0.3324, 0.6228], ["O", 0.9219, 0.8001, 0.4072], ["Zr", 0.6424, 0.8127, 0.1633], ["O", 0.4365, 0.8814, 0.4485]]}, "run_times": ["r²SCAN and HSE06 on the channel's crystal in our DFT code (4 atoms): 11 s on 16 vCPUs (Intel Xeon).", "melt, quench and vibrations of the glass with PET-MAD, 6 runs (99 atoms): 992 to 1,340 s each on 4 vCPUs (Intel Xeon).", "r²SCAN relaxation of the glass in our DFT code, 6 runs (99 atoms): 78 to 622 s each on 16 vCPUs (AMD EPYC, Intel Xeon).", "levels of the glass in our DFT code, once with HSE06 and twice with dielectric-dependent PBE0, 6 runs (99 atoms): 232 to 508 s each on 16 vCPUs (AMD EPYC, Intel Xeon).", "melt and quench of the insulator on the channel with PET-MAD, 10 runs (287 atoms): 849 to 1,214 s each on 16 vCPUs (AMD EPYC, Intel Xeon).", "r²SCAN relaxation of the stack in our DFT code, 10 runs (377 atoms): 338 to 1,812 s each on 16 vCPUs (AMD EPYC, Intel Xeon)."]}